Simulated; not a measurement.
{"formula": "C4H14Cl2N2", "space_group": "P2_1/c", "property": "refractive index and optical absorption", "method": {"name": "r²SCAN+rVV10 by independent particles, moved to HSE06's gap, without excitons, local fields, phonons or spin–orbit coupling", "program": "dft", "known_error": "In our tests on three crystals of molecules or rare-gas atoms the refractive index was 6 to 9% too high, partly because their relaxed cells are denser than the measured ones."}, "notes": ["The onsets rest on HSE06's gap, which is too narrow in such crystals, and leave out excitons, which lower a real edge and so take back much of that error, or reverse it. In our two tests, that gap lay 0.3 and 0.4 eV above the measured edge of absorption.", "The remaining notes are on the crystal's structure and ground state.", "In a crystal of molecules, the gap in r²SCAN+rVV10 was typically 35 to 45% narrower than by G₀W₀ in our tests."], "values": {"refractive_index_at_long_wavelengths": 1.61, "electronic_permittivity": 2.6, "refractive_index_at_589_nm": 1.63, "refractive_index_at_589_nm_by_polarisation": {"at 20° from a": 1.62, "along b": 1.63, "at 17° from c": 1.64}, "birefringence_at_long_wavelengths": 0.014, "birefringence_at_589_nm": 0.015, "abbe_number": 57, "onset_of_direct_absorption_at_1_per_μm_eV": 7.08, "onset_above_band_gap_eV": 0.25, "onset_of_direct_absorption_at_10_per_μm_eV": 7.26, "direct_absorption_at_589_nm_per_μm": 0, "efficiency_of_an_ideal_solar_cell_0.5_μm_thick_by_direct_absorption_percent": 0.0}, "structure": {"cell": {"a": 4.473, "b": 8.287, "c": 10.645, "beta": 92.77}, "sites": [["C", "4e", 0.0796, 0.2063, 0.076], ["C", "4e", 0.1009, 0.562, 0.4709], ["H", "4e", -0.0077, 0.5691, 0.8437], ["H", "4e", 0.1954, 0.2366, 0.4996], ["H", "4e", 0.2162, 0.5081, 0.3927], ["H", "4e", 0.2277, 0.7157, 0.7961], ["H", "4e", 0.2429, 0.1723, 0.151], ["H", "4e", 0.2729, 0.6301, 0.9398], ["H", "4e", 0.2724, 0.6025, 0.5407], ["N", "4e", 0.1185, 0.669, 0.8715], ["Cl", "4e", 0.3757, 0.6033, 0.1564]], "relaxed_in": "r²SCAN+rVV10", "starting_structure": "a measured one from the Crystallography Open Database"}, "ground_state": {"method": "r²SCAN+rVV10", "program": "dft", "energy_above_hull_meV_per_atom": 64, "magnetic_order": "none"}, "notes_on_the_results": {"notes": ["Every transition is moved up by 0.96 eV, which makes the least direct gap 7.03 eV, as in HSE06. The band gap in HSE06 is 6.82 eV, and without phonons nothing is absorbed between the two.", "The transition across r²SCAN+rVV10's least direct gap, at Γ, is weak: its Kane energy 2|p|²/m is 0.30 eV, as a mean over polarisations. That is summed over the 3 transitions within about 0.03 eV of the lowest. The first transition at that point whose mean Kane energy is 1 eV or more lies 0.08 eV higher.", "Some polarisation reaches 1 per μm at 7.04 eV, and at 7.16 eV all of them do, a spread of 0.12 eV. The first polarisation lies along b and the last at 33° from c, 90° apart.", "Up to 14 eV, the mean ε₂, smoothed by 0.1 eV, has peaks of 3.0 at 10.1 eV and 3.3 at 12.5 eV."]}, "run_times": {"this_property": ["HSE06 single point with band energies (44 atoms, 20 k-points, bands at 7 k-points): 22 s on 16 vCPUs (AMD EPYC).", "r²SCAN+rVV10 single point with independent-particle optics (44 atoms, 48 k-points, 24-point k-mesh for the optics, 160 bands, k·p interpolation between the k-points): 21 s on 16 vCPUs (AMD EPYC).", "r²SCAN+rVV10 single point with independent-particle optics (44 atoms, 48 k-points, 1 k-point for the optics, 74 empty bands): 14 s on 16 vCPUs (AMD EPYC).", "Together these used 15 vCPU-minutes."]}}